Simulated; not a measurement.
{"formula": "Na4Pd3O8", "space_group": "R-3m", "property": "Bader charges", "method": {"name": "r²SCAN, with Bader's analysis of the density", "program": "our DFT code", "known_error": "In our tests on over 100 crystals, our DFT code's and VASP's mean charges of an element differed by 0.01 e in the median, and by about 0.3 e at most, in perchlorates, where our DFT code's match a calculation with all the electrons."}, "notes": ["Sites are numbered by element in the order of the structure's list, and are given only where an element's atoms differ by 0.05 e or more.", "A Bader charge is not an oxidation state: in a salt it's usually smaller, and in an alloy it also counts how the atoms share the space.", "Our own script averages the atoms' charges, and gives any maximum of the density on a bond between two like atoms of a non-metal or metalloid to those atoms.", "The remaining notes are on the crystal's structure and ground state.", "In our tests on compounds of Rh, Ir, Pd, Pt or Au with oxygen or a halogen, the gap in r²SCAN was typically 30 to 50% narrower than HSE06's, which may itself be too wide."], "structure": {"cell": {"a": 6.114, "c": 17.065}, "sites": [["Na", "3a", 0, 0, 0], ["Na", "3b", 0, 0, 0.5], ["Na", "6c", 0, 0, 0.3544], ["Pd", "9d", 0.5, 0, 0.5], ["O", "6c", 0, 0, 0.2238], ["O", "18h", 0.1526, 0.8474, 0.1011]], "relaxed_in": "r²SCAN", "starting_structure": "a calculated one from the Alexandria database"}, "values": {"mean_charges_e": {"Na": 0.87, "Pd": 1.46, "O": -0.98}, "charges_of_unlike_sites_e": {"O1": -0.88, "O2": -1.02}, "mean_basin_volumes_Å3": {"Na": 8.6, "Pd": 11.5, "O": 14.4}}, "ground_state": {"method": "r²SCAN", "program": "our DFT code", "energy_above_hull_meV_per_atom": 46, "magnetic_order": "none"}, "run_times": {"this_property": ["Our DFT code, r²SCAN single point with Bader charges (15 atoms, 6×6×6 k-mesh): 20 s on 4 vCPUs (Intel Xeon)."]}}